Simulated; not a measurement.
{"formula": "BaY2ZnO5", "space_group": "Pnma", "property": "the electronic and static permittivities, Born charges and optical vibrations at Γ", "method": {"name": "the dielectric response, starting from the crystal as relaxed in RPBE", "program": "our DFT code", "run_in": "RPBE", "as_run": ["Our DFT code calculated the response to a field and the vibrations at Γ by perturbation theory in RPBE, for the relaxed crystal. The k-mesh may be coarse for the vibrations. It wasn't refined further, since a small error in their forces would change the static permittivity by under 4%."], "by_quantity": ["birefringence: RPBE, of the electrons alone, at long wavelengths; in size", "refractive index: RPBE, of the electrons alone, at long wavelengths"], "in_general": "Perturbation theory gives the electronic permittivity and, except in most magnets, the Born charges. Where it can't take the ground state's functional, another stands in. Harmonic vibrations give the ions' part. Against measurements, r²SCAN's electronic permittivity was typically 5% off (HSE06's 2%), at worst 31% high or 66% low, and the top frequency 3%. Across 120 crystals, r²SCAN's static permittivity was typically 4% off below 20, and 21% above. Our DFT code gives the electrons' response and force constants. A repeat uses VASP. Our own scripts take slopes where runs give only forces or Berry phases, impose symmetry and sum rules, find the modes, and apply Gonze and Lee's formulas."}, "notes": ["Our DFT code calculated the response to a field and the vibrations at Γ by perturbation theory in RPBE, for the relaxed crystal. The k-mesh may be coarse for the vibrations. It wasn't refined further, since a small error in their forces would change the static permittivity by under 4%."], "structure": {"cell": {"a": 12.524, "b": 5.799, "c": 7.224}, "sites": [["Ba", "4c", 0.1021, 0.25, 0.0768], ["Y", "4c", 0.2083, 0.25, 0.6168], ["Y", "4c", 0.4257, 0.25, 0.8986], ["Zn", "4c", 0.3509, 0.25, 0.3077], ["O", "4c", 0.4005, 0.25, 0.5731], ["O", "8d", 0.0668, 0.5013, 0.6611], ["O", "8d", 0.2245, 0.4994, 0.3563]], "relaxed_in": "RPBE", "starting_structure": "a measured one from the Crystallography Open Database"}, "values": {"electronic_permittivity": 4.49, "static_permittivity": 26.9, "refractive_index": 2.12, "birefringence": 0.023, "lowest_optical_vibration_at_Γ_in_cm⁻¹": 46, "highest_vibration_at_Γ_without_the_longitudinal_shift_in_cm⁻¹": 556, "highest_vibration_at_Γ_with_the_longitudinal_shift_in_cm⁻¹": 556}, "notes_on_the_results": {"notes": ["Electronic permittivity ε∞, with the ions held: 4.53 along a, 4.51 along b and 4.44 along c, with a mean of 4.49. Well below the gap and above the vibrations, the mean gives a refractive index of 2.120, and the birefringence is 0.023.", "Born charges in e, as means over directions, with their range over an element's sites: Ba +2.81, Y +3.68 to +3.84, Zn +2.10, O −2.52 to −2.45.", "Static permittivity, with the ions free and the cell held: 24.9 along a, 30.6 along b and 25.2 along c, with a mean of 26.9. Of the 22.4 that the ions add to the mean, 2.53 comes from the vibration at 76 cm⁻¹ (kinetic energy 61% O and 30% Ba), 2.28 from that at 179 cm⁻¹ (74% O and 25% Zn) and 2.21 from that at 82 cm⁻¹ (72% Ba and 11% O). The lowest vibration that adds 0.1 or more is at 62 cm⁻¹ (80% Ba and 16% Y), and adds 0.39. The polar vibrations' mean frequency, weighted by what each adds and taken over inverse squares, is 121 cm⁻¹.", "Optical vibrations at Γ, without the longitudinal shift, run from 46 to 556 cm⁻¹, and number 105. The lowest one's kinetic energy is 37% O, 34% Y and 21% Ba, and the highest one's 99% O. With the field that a long polar wave brings, the polar vibrations reach 555 cm⁻¹ at most, so the highest frequency is still the 556 of one that isn't polar."]}, "run_times": {"this_calculation": ["Our DFT code, RPBE DFPT Γ-point phonons, permittivity and Born charges with their ground state (36 atoms, 16 k-points, 16-point k-mesh for the density and further k-points of its own for the field's response): 4.2 min on 16 vCPUs (Intel Xeon)."]}}